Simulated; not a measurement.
{"formula": "MoO3", "space_group": "P6_3/m", "property": "infrared spectrum", "method": {"name": "r²SCAN, from the harmonic vibrations at Γ and the Born charges", "program": "dft", "known_error": "In our tests of r²SCAN on 200 measured infrared and Raman lines of 41 crystals, half of the frequencies were within 1.6% and nine in ten within 7%, soft ones worst, but no intensity was compared with a measurement."}, "notes": ["By symmetry, the optical modes are 8Ag + 4E1g + 8E2g, seen in Raman spectra alone; 3Au + 7E1u, seen in infrared spectra alone; and 4Bg + 8Bu + 4E2u, seen in neither.", "Only a few kinds of bond are examined in naming a mode's motion, so it may also stretch others.", "The lines are at their harmonic, transverse frequencies. Stability away from Γ wasn't calculated. Intensities are areas, averaged over directions and for a mole of the formula as it's written. A relative one has the largest as 100, and is null where symmetry forbids the line. Brackets give the direction of the field that is absorbed. Only the main shares of the kinetic energy are given.", "The remaining notes are on the crystal's structure and ground state.", "In a wide-gap oxide of Ti, V, Nb, Ta, Mo or W, the gap in r²SCAN is typically 0 to 15% below the measured edge of absorption, by our tests."], "caution": "The crystal's structure or ground state is in some doubt; see the notes after the results.", "values": {"infrared_active_lines": 10, "strongest_line_cm-1": 526, "its_intensity_km_per_mol": 1698, "total_intensity_km_per_mol": 3878, "highest_polar_longitudinal_frequency_cm-1": 1053, "lines": [{"frequency_cm-1": 45, "symmetry": "Bu", "relative_intensity": null, "raman_active": false, "kinetic_energy": "Mo 60%, O 40%"}, {"frequency_cm-1": 67, "symmetry": "E2u", "relative_intensity": null, "raman_active": false, "kinetic_energy": "Mo 74%, O 26%"}, {"frequency_cm-1": 89, "symmetry": "E2g", "relative_intensity": null, "raman_active": true, "kinetic_energy": "Mo 66%, O 34%"}, {"frequency_cm-1": 100, "symmetry": "E1u (⊥ c)", "relative_intensity": 3, "raman_active": false, "kinetic_energy": "Mo 60%, O 40%"}, {"frequency_cm-1": 116, "symmetry": "Ag", "relative_intensity": null, "raman_active": true, "kinetic_energy": "Mo 78%, O 22%"}, {"frequency_cm-1": 127, "symmetry": "Bu", "relative_intensity": null, "raman_active": false, "kinetic_energy": "Mo 73%, O 27%"}, {"frequency_cm-1": 128, "symmetry": "Bg", "relative_intensity": null, "raman_active": false, "kinetic_energy": "Mo 78%, O 22%"}, {"frequency_cm-1": 131, "symmetry": "E1g", "relative_intensity": null, "raman_active": true, "kinetic_energy": "Mo 80%, O 20%"}, {"frequency_cm-1": 157, "symmetry": "E2g", "relative_intensity": null, "raman_active": true, "kinetic_energy": "O 85%, Mo 15%"}, {"frequency_cm-1": 167, "symmetry": "E1u (⊥ c)", "relative_intensity": 0, "raman_active": false, "kinetic_energy": "O 90%"}, {"frequency_cm-1": 169, "symmetry": "Ag", "relative_intensity": null, "raman_active": true, "kinetic_energy": "O 56%, Mo 44%"}, {"frequency_cm-1": 196, "symmetry": "E2g", "relative_intensity": null, "raman_active": true, "kinetic_energy": "Mo 62%, O 38%"}, {"frequency_cm-1": 211, "symmetry": "E2u", "relative_intensity": null, "raman_active": false, "kinetic_energy": "O 90%"}, {"frequency_cm-1": 217, "symmetry": "E1g", "relative_intensity": null, "raman_active": true, "kinetic_energy": "O 92%"}, {"frequency_cm-1": 219, "symmetry": "Bu", "relative_intensity": null, "raman_active": false, "kinetic_energy": "O 87%"}, {"frequency_cm-1": 223, "symmetry": "Au (∥ c)", "relative_intensity": 9, "raman_active": false, "kinetic_energy": "O 87%"}, {"frequency_cm-1": 223, "symmetry": "Bg", "relative_intensity": null, "raman_active": false, "kinetic_energy": "O 92%"}, {"frequency_cm-1": 238, "symmetry": "Ag", "relative_intensity": null, "raman_active": true, "kinetic_energy": "O 69%, Mo 31%"}, {"frequency_cm-1": 253, "symmetry": "E1g", "relative_intensity": null, "raman_active": true, "kinetic_energy": "O 91%"}, {"frequency_cm-1": 259, "symmetry": "E2u", "relative_intensity": null, "raman_active": false, "kinetic_energy": "O 92%"}, {"frequency_cm-1": 266, "symmetry": "Bg", "relative_intensity": null, "raman_active": false, "kinetic_energy": "O 88%"}, {"frequency_cm-1": 267, "symmetry": "Au (∥ c)", "relative_intensity": 17, "raman_active": false, "kinetic_energy": "O 86%"}, {"frequency_cm-1": 319, "symmetry": "Ag", "relative_intensity": null, "raman_active": true, "kinetic_energy": "O 97%"}, {"frequency_cm-1": 328, "symmetry": "E2g", "relative_intensity": null, "raman_active": true, "kinetic_energy": "O 93%"}, {"frequency_cm-1": 329, "symmetry": "E1u (⊥ c)", "relative_intensity": 13, "raman_active": false, "kinetic_energy": "O 91%"}, {"frequency_cm-1": 350, "symmetry": "Bu", "relative_intensity": null, "raman_active": false, "kinetic_energy": "O 95%"}, {"frequency_cm-1": 379, "symmetry": "E1u (⊥ c)", "relative_intensity": 1, "raman_active": false, "kinetic_energy": "O 92%"}, {"frequency_cm-1": 400, "symmetry": "E2g", "relative_intensity": null, "raman_active": true, "kinetic_energy": "O 83%, Mo 17%"}, {"frequency_cm-1": 413, "symmetry": "Bu", "relative_intensity": null, "raman_active": false, "kinetic_energy": "O 98%"}, {"frequency_cm-1": 417, "symmetry": "Ag", "relative_intensity": null, "raman_active": true, "kinetic_energy": "O 90%"}, {"frequency_cm-1": 486, "symmetry": "E2g", "relative_intensity": null, "raman_active": true, "kinetic_energy": "O 94%"}, {"frequency_cm-1": 488, "symmetry": "Ag", "relative_intensity": null, "raman_active": true, "kinetic_energy": "O 96%"}, {"frequency_cm-1": 495, "symmetry": "Bu", "relative_intensity": null, "raman_active": false, "kinetic_energy": "O 83%, Mo 17%"}, {"frequency_cm-1": 511, "symmetry": "E1u (⊥ c)", "relative_intensity": 15, "raman_active": false, "kinetic_energy": "O 79%, Mo 21%"}, {"frequency_cm-1": 525, "symmetry": "E2u", "relative_intensity": null, "raman_active": false, "kinetic_energy": "O 92%", "motion": "stretches Mo–O"}, {"frequency_cm-1": 526, "symmetry": "Au (∥ c)", "relative_intensity": 100, "raman_active": false, "kinetic_energy": "O 93%", "motion": "stretches Mo–O"}, {"frequency_cm-1": 677, "symmetry": "Bg", "relative_intensity": null, "raman_active": false, "kinetic_energy": "O 98%", "motion": "stretches Mo–O"}, {"frequency_cm-1": 678, "symmetry": "E1g", "relative_intensity": null, "raman_active": true, "kinetic_energy": "O 97%", "motion": "stretches Mo–O"}, {"frequency_cm-1": 910, "symmetry": "E1u (⊥ c)", "relative_intensity": 64, "raman_active": false, "kinetic_energy": "O 88%", "motion": "stretches Mo–O"}, {"frequency_cm-1": 915, "symmetry": "Ag", "relative_intensity": null, "raman_active": true, "kinetic_energy": "O 85%, Mo 15%", "motion": "stretches Mo–O"}, {"frequency_cm-1": 923, "symmetry": "Bu", "relative_intensity": null, "raman_active": false, "kinetic_energy": "O 86%", "motion": "stretches Mo–O"}, {"frequency_cm-1": 962, "symmetry": "E2g", "relative_intensity": null, "raman_active": true, "kinetic_energy": "O 84%, Mo 16%", "motion": "stretches Mo–O"}, {"frequency_cm-1": 1035, "symmetry": "Bu", "relative_intensity": null, "raman_active": false, "kinetic_energy": "O 84%, Mo 16%", "motion": "stretches Mo–O"}, {"frequency_cm-1": 1040, "symmetry": "E2g", "relative_intensity": null, "raman_active": true, "kinetic_energy": "O 89%", "motion": "stretches Mo–O"}, {"frequency_cm-1": 1043, "symmetry": "E1u (⊥ c)", "relative_intensity": 5, "raman_active": false, "kinetic_energy": "O 87%", "motion": "stretches Mo–O"}, {"frequency_cm-1": 1046, "symmetry": "Ag", "relative_intensity": null, "raman_active": true, "kinetic_energy": "O 85%", "motion": "stretches Mo–O"}]}, "structure": {"cell": {"a": 10.745, "c": 3.692}, "sites": [["Mo", "6h", 0.1086, 0.461, 0.25], ["O", "6h", 0.0141, 0.2818, 0.25], ["O", "6h", 0.2153, 0.7155, 0.25], ["O", "6h", 0.5013, 0.422, 0.25]], "relaxed_in": "r²SCAN", "starting_structure": "a calculated one from the Open Quantum Materials Database"}, "ground_state": {"method": "r²SCAN", "program": "dft", "energy_above_hull_meV_per_atom": 45, "magnetic_order": "none"}, "notes_on_the_results": {"notes": ["The Born charges, as means over directions and each element's atoms, are 5.24 for Mo and −1.75 for O. A line's dipole needn't follow from the mean Born charges, since their principal values run from 3.32 to 6.68 for Mo and from −5.13 to −0.43 for O.", "The remaining notes are on the crystal's structure and ground state.", "The crystal lies 45 meV per atom above another structure of this formula, one from the Materials Project in space group P2_1/c.", "Another structure of this formula, a measured one (COD 9014987) in space group Pnma, lies 17 meV per atom below the crystal."]}, "run_times": {"this_property": ["r²SCAN DFPT Γ-point phonons, permittivity and Born charges with their ground state (24 atoms, 54 k-points, further k-points of its own for the field's response): 58 s on 16 vCPUs (AMD EPYC)."]}}